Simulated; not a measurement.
{"formula": "SrPdP2", "space_group": "Cmcm", "property": "relaxed structure and formation energy", "method": {"name": "r²SCAN", "program": "dft", "known_error": "On compounds other than oxides and halides in our tests, it missed measured formation enthalpies by 0.06 eV per atom and volumes by 1.6% on average. Its competing phases and elements may have used any of our builds. Put on one zero, their energies agreed within 0.13 meV per atom in nine of ten, but about one magnetic run in fifty ended in another state."}, "notes": ["A learned potential took the relaxation's first steps, and DFT finished it. No distortion of lower symmetry was looked for, except any that an order of spins or orbitals brings, so the crystal may be unstable against one.", "The hull is built from a list of measured and predicted phases of these elements, in the same method. Most of those were relaxed by a learned potential and then loosely by DFT, which in a few left the potential's cell as it was.", "In our tests the cohesive energies of 22 transition metals missed by 0.4 eV per atom on average, and a compound carries its elements' errors in proportion.", "The states at the Fermi level are averaged over about 0.1 eV.", "A label such as P1 counts that element's sites, in the structure's order.", "The formation energy is relative to fcc Sr (ferromagnetic in r²SCAN, unlike the real metal; the moments lower that metal by about 8 meV per Sr atom), fcc Pd (ferromagnetic in r²SCAN, unlike the real metal; the moments lower that metal by about 10 meV per Pd atom) and black P (measured enthalpies usually start from red P or else from white P, which lies higher).", "Our list of phases has no other structure of this formula, so none was compared."], "structure": {"cell": {"a": 4.434, "b": 16.308, "c": 4.351}, "sites": [["Sr", "4c", 0, 0.105, 0.25], ["Pd", "4c", 0, 0.3161, 0.25], ["P", "4c", 0, 0.4674, 0.25], ["P", "4c", 0, 0.7501, 0.25]], "relaxed_in": "r²SCAN", "before_relaxation": {"source": "a calculated one from the Alexandria database", "space_group": "Cmcm", "cell": {"a": 4.459, "b": 16.369, "c": 4.362}, "sites": [["Sr", "4c", 0, 0.1055, 0.25], ["Pd", "4c", 0, 0.3172, 0.25], ["P", "4c", 0, 0.4676, 0.25], ["P", "4c", 0, 0.7502, 0.25]]}}, "values": {"formation_energy_eV_per_atom": -0.87, "energy_above_hull_meV_per_atom": 69, "cohesive_energy_eV_per_atom": 4.04, "band_gap_eV": 0.0, "states_at_fermi_level_per_eV_per_atom": 0.3, "unenhanced_sommerfeld_coefficient_mJ_per_K2_per_mol_of_atoms": 0.71, "density_g_per_cm3": 5.4, "volume_Å3_per_atom": 19.66, "magnetic_order": "none", "dimensions_of_bonding": 3, "is_polar": false, "nearest_neighbours_Å": {"P–P": 2.42, "Pd–P": 2.43, "Sr–P": 3.15}, "neighbours": {"Sr": "10 P at 3.15 to 3.32 Å", "Pd": "5 P (2 at 2.43, 2 at 2.46 and 1 at 2.47 Å) [distorted PdP₅ square pyramid]", "P1": "2 P at 2.42 Å, 1 Pd at 2.47 Å and 6 Sr (2 at 3.15 and 4 at 3.32 Å)", "P2": "4 Pd (2 at 2.43 and 2 at 2.46 Å) and 4 Sr (2 at 3.21 and 2 at 3.24 Å)"}, "shortest_distances_of_other_pairs_Å": {"Sr–Pd": 3.36, "Pd–Pd": 3.78}, "lowest_mixture_of_other_formulas": [{"formula": "Sr3Pd2P4", "space_group": "C2/m", "share_of_atoms": 0.75, "formation_energy_eV_per_atom": -1.087, "structure_is_from": "Alexandria"}, {"formula": "PdP2", "space_group": "C2/c", "share_of_atoms": 0.25, "formation_energy_eV_per_atom": -0.497, "structure_is_from": "the Materials Project"}], "energy_above_that_mixture_meV_per_atom": 69}, "notes_on_the_results": {"notes": ["Through its 10 P, Sr shares faces with 6 Sr and 5 Pd, edges with 8 Sr, and corners with 4 Sr and 6 Pd. Through its 5 P, Pd shares faces with 5 Sr, edges with 4 Pd, and corners with 6 Sr and 4 Pd (Pd–P–Pd 127 to 128°).", "No moments survive from a start with parallel spins."]}, "run_times": {"relaxation_and_ground_state": ["The learned potential PET-MAD, first guess at the structure, which DFT may not use (8 atoms): 11 s on 4 vCPUs (AMD EPYC).", "r²SCAN single point, 4 runs (8 atoms): from 10 s (64 k-points, spin-polarised) to 14 s (576 k-points) on 4 vCPUs (AMD EPYC), summing to 47 s.", "r²SCAN relaxation, 2 runs (8 atoms): 5 s (280 k-points, 6 steps) and 14 s (576 k-points, 5 steps) on 16 vCPUs (AMD EPYC).", "r²SCAN single point with band energies (8 atoms, 270 k-points, bands at 262 k-points): 8 s on 16 vCPUs (AMD EPYC).", "Together these used 11 vCPU-minutes."]}}